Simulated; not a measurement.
{"formula": "SrIrO3", "space_group": "C2/c", "property": "Bader charges", "method": {"name": "r²SCAN, with Bader's analysis of the density", "program": "our DFT code", "known_error": "In our tests on over 100 crystals, our DFT code's and VASP's mean charges of an element differed by 0.01 e in the median, and by about 0.3 e at most, in perchlorates, where our DFT code's match a calculation with all the electrons."}, "notes": ["Sites are numbered by element in the order of the structure's list, and are given only where an element's atoms differ by 0.05 e or more.", "A Bader charge is not an oxidation state: in a salt it's usually smaller, and in an alloy it also counts how the atoms share the space.", "Our own script averages the atoms' charges, and gives any maximum of the density on a bond between two like atoms of a non-metal or metalloid to those atoms.", "Electrons between the atoms, as in an electride, count as an atom's unless the density has a maximum there.", "The values leave out spin–orbit coupling.", "The remaining notes are on the crystal's structure and ground state.", "A real form can lie above another if it is made at high pressure or temperature. DFT can also misrank two forms, as r²SCAN puts rutile above anatase, and hcp Co above bcc.", "Without a U, r²SCAN can turn an insulating oxide or halide with moments into a metal.", "r²SCAN can give a metal moments that are too large, or that the real one lacks, and can choose the wrong order."], "caution": "The crystal's structure or ground state is in some doubt; see the notes after the results.", "values": {"mean_charges_e": {"Sr": 1.64, "Ir": 1.69, "O": -1.11}, "charges_of_unlike_sites_e": {"Ir1": 1.86, "Ir2": 1.61}, "mean_basin_volumes_Å3": {"Sr": 15.7, "Ir": 12.3, "O": 11.8}}, "structure": {"cell": {"a": 5.611, "b": 9.57, "c": 14.217, "beta": 93.39}, "sites": [["Sr", "4e", 0, 0.0076, 0.25], ["Sr", "8f", 0.0155, 0.3338, 0.6004], ["Ir", "4a", 0, 0, 0], ["Ir", "8f", 0.0209, 0.3359, 0.1538], ["O", "4e", 0, 0.4952, 0.25], ["O", "8f", 0.077, 0.1489, 0.0941], ["O", "8f", 0.1738, 0.0941, 0.9], ["O", "8f", 0.1971, 0.4031, 0.455], ["O", "8f", 0.2311, 0.2643, 0.2645]], "relaxed_in": "r²SCAN", "starting_structure": "a calculated one from the Materials Project"}, "ground_state": {"method": "r²SCAN", "program": "our DFT code", "energy_above_hull_meV_per_atom": 36, "magnetic_order": "ferromagnetic", "kind_of_order_is_decided_in_this_method": false}, "notes_on_the_results": {"notes": ["The remaining notes are on the crystal's structure and ground state.", "The crystal lies 36 meV per atom above another structure of this formula, one built by analogy with a form of CaIrO₃, in space group Cmcm.", "The magnetic order is undecided, since the lowest states are too close to rank with confidence.", "The moments vanish in a run with spin–orbit coupling, so the magnetic order that is given may exist only without it."]}, "run_times": {"this_property": ["Our DFT code, r²SCAN single point with Bader charges (30 atoms, 240 k-points, spin-polarised): 1.8 min on 16 vCPUs (AMD EPYC)."]}}